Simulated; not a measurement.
{"material": "amorphous Sn₁₃Sb₆Ge₅Se₇₆", "nominal_atomic_percent": {"Ge": 5.0, "Sb": 6.0, "Se": 76.0, "Sn": 13.0}, "how_its_cells_were_made": "A learned potential (a NEP) cooled 6 melts of about 100 atoms (starting temperature 1200 K) at 0.7 K/ps, under 0.3 GPa, and another, PET-MAD, annealed them. VASP, in r²SCAN+rVV10 without spin, then relaxed each glass's atoms and volume at 0 K. The melts were cooled under a load, which was chosen to bring six trial glasses near their measured densities. So fast a quench leaves more disorder than a real glass has, and the composition may really crystallise or unmix.", "cell": "Number 1 of 6. One cell's values scatter about the glass's.", "atoms_in_the_cell": {"Ge": 5, "Sb": 6, "Se": 76, "Sn": 13}, "structure": {"method": "A learned potential's quench, last relaxed in r²SCAN+rVV10 by our DFT code.", "cubic_cell_side_angstrom": 14.473, "positions_angstrom": {"Ge": [[6.21, 5.07, 10.37], [12.32, 9.64, 9.91], [1.29, 8.7, 11.06], [6.08, 13.88, 6.88], [11.35, 11.06, 1.6]], "Sb": [[7.41, 4.93, 2.08], [2.79, 10.84, 2.49], [13.66, 2.57, 11.07], [3.01, 0.08, 13.56], [9.41, 12.56, 6.02], [14.41, 8.6, 0.9]], "Se": [[9.68, 11.97, 3.2], [7.62, 3.95, 14.1], [10.8, 4.6, 4.2], [7.62, 0.3, 12.28], [1.89, 3.18, 8.67], [12.67, 7.69, 8.54], [7.58, 3.4, 9.37], [3.93, 8.83, 5.93], [10.64, 6.26, 13.33], [12.75, 11.68, 8.87], [0.73, 5.86, 5.17], [12.17, 1.88, 13.09], [7.02, 9.81, 13.67], [11.77, 8.62, 1.69], [4.39, 12.28, 7.25], [0.97, 8.71, 3.19], [2.69, 2.53, 3.38], [4.03, 0.83, 10.3], [9.47, 1.47, 6.44], [13.46, 5.18, 0.87], [12.51, 3.72, 7.06], [4.5, 4.07, 11.67], [8.37, 8.53, 2.38], [4.62, 12.68, 14.44], [10.44, 8.25, 5.16], [4.7, 10.28, 4.23], [14.34, 0.05, 10.65], [1.19, 3.06, 12.69], [4.12, 4.63, 6.0], [4.9, 1.42, 6.7], [10.04, 5.21, 2.07], [0.65, 11.26, 5.85], [8.07, 10.48, 6.69], [12.84, 11.0, 5.39], [4.55, 12.95, 2.31], [1.67, 11.9, 10.12], [4.98, 6.55, 8.93], [12.96, 14.16, 5.71], [7.64, 10.71, 3.01], [0.99, 1.72, 4.8], [1.32, 5.48, 0.73], [4.22, 2.06, 0.25], [10.27, 11.55, 14.02], [12.74, 8.69, 4.7], [7.89, 5.2, 6.83], [13.4, 12.06, 2.18], [14.34, 11.15, 0.24], [4.17, 6.47, 2.53], [1.62, 12.51, 4.13], [7.76, 6.44, 11.45], [9.92, 1.45, 1.45], [7.23, 13.45, 4.88], [9.43, 11.7, 10.74], [7.2, 2.71, 3.52], [11.26, 6.31, 9.8], [9.85, 9.06, 7.33], [1.13, 14.38, 0.88], [7.66, 13.86, 8.63], [7.59, 6.58, 4.93], [1.85, 9.81, 9.03], [13.37, 3.18, 2.14], [6.66, 8.12, 0.84], [2.7, 9.26, 12.94], [0.95, 6.38, 10.72], [5.75, 9.76, 9.88], [14.43, 0.29, 8.31], [5.92, 11.78, 11.14], [10.85, 8.54, 13.77], [3.9, 7.23, 12.99], [10.74, 0.9, 9.85], [11.92, 0.21, 3.65], [11.54, 13.53, 13.43], [12.35, 5.69, 11.84], [8.06, 0.04, 1.36], [10.05, 9.43, 10.7], [13.67, 9.41, 11.88]], "Sn": [[6.35, 3.36, 5.89], [6.57, 1.16, 10.15], [4.05, 12.8, 9.73], [2.11, 5.03, 3.16], [14.29, 1.92, 0.08], [10.09, 2.11, 4.03], [6.69, 1.6, 14.29], [3.0, 5.17, 9.84], [4.97, 6.75, 4.93], [11.94, 1.24, 7.54], [11.68, 13.15, 10.81], [6.02, 8.26, 11.9], [0.53, 3.64, 6.47]]}}, "density": {"method": "The volume that VASP's r²SCAN+rVV10 gave after the learned potential's quench.", "known_error": "It was about 4% under the measured density in 32 chalcogenide glasses and films.", "g_per_cm3": 4.73}, "thermal_conductivity": {"method": "Calculated by the harmonic theory of Allen and Feldman, in r²SCAN+rVV10 without spin, by our plane-wave PAW DFT code. That relaxed the cell's atoms again at its volume, to 0.003 eV/Å, and found its force constants by perturbation theory, at 300 eV and Γ. They were interpolated to 4×4×4 wavevectors, with the long-ranged forces of the Born charges. A mode's diffusivity sums its couplings to the others by the heat flux, and we gave that sum's delta function a Gaussian's standard deviation of 0.34 meV, which is four spacings of the lower half of the modes. The modes have Bose–Einstein statistics, and the structure is frozen at every temperature. Anharmonicity, the long free paths of sound waves, any electrons' heat and a film's interfaces are left out.", "known_error": "It usually reads low, and it failed its check on changes. For about 35 chalcogenide glasses and films at room temperature, it gave a median of about 0.75 of the measured value, and 0.6 to 1.15 for eight in ten. Most bulk selenides read about 0.7, as did Ge₂Sb₂Te₅, the best-measured film, while one laboratory's films and two Te-rich glasses mostly read high. It followed the changes among bulk Ge–Ga–Se glasses, but among like tellurides it did worse than assuming none. Other temperatures are unchecked, and many such glasses soften or crystallise below 600 K.", "at_300_k_w_per_m_k": 0.144, "along_x_y_and_z_at_300_k_w_per_m_k": [0.136, 0.146, 0.151], "by_temperature_w_per_m_k": {"100 K": 0.132, "150 K": 0.139, "200 K": 0.142, "250 K": 0.143, "300 K": 0.144, "400 K": 0.145, "500 K": 0.145, "600 K": 0.145}}, "dielectric_response": {"method": "Perturbation theory in r²SCAN+rVV10 by our DFT code, on one shifted k-point, with the ions' part from the harmonic modes at Γ. One soft mode can dominate that part in a cell.", "known_error": "These weren't checked against measurements, and defect levels in a quenched cell's gap can inflate them. In 99 chalcogenide cells the electronic constant was a median 6% above that of a method in VASP, and the static one 9%. In this cell, the program warned that the k-points may be too few for this response.", "electronic_dielectric_constant": 8.82, "static_dielectric_constant": 15.1, "mean_born_charges_e": {"Ge": 2.57, "Sb": 2.66, "Se": -0.91, "Sn": 3.08}}, "run_times": ["r²SCAN+rVV10 relaxation, perturbation theory with a field and Allen–Feldman sums in our DFT code (100 atoms): 976 s on 16 vCPUs (AMD EPYC)."]}